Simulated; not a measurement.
{"formula": "UTiBr6", "space_group": "C2/m", "property": "orbital make-up of the electronic states", "method": {"name": "r²SCAN+U+rVV10 (U = 1.4 eV on Ti), with Löwdin's projections of the states", "program": "our DFT code", "known_error": "In our tests on eleven compounds of Cr to Ni, VASP's U, which acts on other orbitals than our DFT code's, gave the d states 1 to 9 points more of the valence edge, in one made the lowest empty state another band's, and moved the d states' centre up by up to 0.4 eV and the anion's p down by up to 0.6 in the five where those were compared, while another choice of orbitals often changes a share by 10 to 60% of itself."}, "notes": ["Our DFT code projects the states on free atoms' orbitals, made orthogonal by Löwdin's method, and our own script averages over energy, so counts and shares are approximate.", "A shell's centre is the mean energy of the middle 80% of its filled states, over all its element's atoms, and its marks are the means around their 10% and 90% points. Its count includes its share of the bonds, so a formally empty shell has one too.", "The U lowers the filled states of the shell that it acts on and raises the empty ones, so these figures depend on its size.", "In reality the 5f states of U are much changed by spin–orbit coupling and by correlation, which are left out, so their figures are only a rough guide.", "The shares of the highest filled and the lowest empty state are means over any states that are degenerate with them. Those within 0.3 eV can differ, since a flatter band nearby can outweigh that state.", "The rest of the states lies in shells that aren't named, such as most elements' outer s, or in no orbital, as between the atoms. Most metals' empty p shells aren't projected on, so their neighbours' counts and shares take in part of that weight.", "The d shell of U is wide enough to take in part of the neighbours' states, so its weight in the filled states can be too high.", "These states are calculated without spin–orbit coupling, which would split Br 4p.", "The remaining notes are on the crystal's structure and ground state.", "A partly filled 5f shell has several states in r²SCAN, and a calculation can end in one that is up to 0.1 eV per atom above the lowest, with another gap and another ranking of the magnetic orders.", "The ground state's moments on uranium are the spins alone, without the orbital moments that spin–orbit coupling brings. The real moments on uranium, and their order, may be quite different, or they may vanish.", "r²SCAN puts the filled 5f levels of uranium too high and the empty ones too low, so the real gap may be much wider than r²SCAN's, as it was by 1.5 to 2 eV in our tests of three dioxides.", "r²SCAN+U+rVV10 can choose the wrong magnetic order, or give one to a crystal that really has none."], "caution": "The crystal's structure or ground state is in some doubt; see the notes after the results.", "structure": {"cell": {"a": 6.732, "b": 11.715, "c": 6.725, "beta": 109.16}, "sites": [["U", "2a", 0, 0, 0], ["Ti", "2d", 0, 0.5, 0.5], ["Br", "4i", 0.2547, 0, 0.7426], ["Br", "8j", 0.2363, 0.3366, 0.7388]], "relaxed_in": "r²SCAN+U+rVV10 (U = 1.4 eV on Ti)", "starting_structure": "a calculated one from the Alexandria database"}, "values": {"filled_shells": {"U 6d": {"electrons_per_atom": 2.1, "centre_eV": null, "lower_mark_eV": null, "upper_mark_eV": -2.7}, "U 5f": {"electrons_per_atom": 2.9, "centre_eV": -0.89, "lower_mark_eV": -3.0, "upper_mark_eV": -0.3}, "Ti 3d": {"electrons_per_atom": 2.6, "centre_eV": -1.58, "lower_mark_eV": -4.9, "upper_mark_eV": -0.1}, "Br 4p": {"electrons_per_atom": 5.3, "centre_eV": -3.23, "lower_mark_eV": -4.5, "upper_mark_eV": -2.0}}, "shares_within_0.3_eV_of_the_valence_band_top_percent": {"Ti 3d": 66, "U 5f": 19, "Br 4p": 12, "U 6d": 2, "the rest": 1}, "shares_within_0.3_eV_of_the_conduction_band_bottom_percent": {"U 5f": 60, "Ti 3d": 21, "Br 4p": 18, "the rest": 1}, "shares_of_the_highest_filled_state_percent": {"Ti 3d": 83, "Br 4p": 12, "U 6d": 3, "the rest": 2}, "shares_of_the_lowest_empty_state_percent": {"U 5f": 81, "Br 4p": 17, "Ti 3d": 1, "the rest": 1}}, "ground_state": {"method": "r²SCAN+U+rVV10", "program": "our DFT code", "energy_above_hull_meV_per_atom": 72, "magnetic_order": "antiferromagnetic"}, "notes_on_the_results": {"notes": ["Part of U 6d lies far down, among the s bands, which pull its lower mark down to −15.5 eV, and can pull its centre too, which comes out at −5.50 eV, so neither is given as a value.", "Energies are from the valence-band top, and states are counted down to −12 eV, or −17 for U 6d, Ti 3d and Br 4p. A shell may have gaps between its marks, so its centre is a mean and needn't be a level. Weight in a distant band can pull a mark far out, and the centre too.", "The remaining notes are on the crystal's structure and ground state.", "The electrons with a U may settle in several states, and this is the lowest that a search found in this cell."]}, "run_times": {"this_property": ["Our DFT code, r²SCAN+U+rVV10 single point with density of states (16 atoms, 60 k-points, 432-point k-mesh for the density of states, spin-polarised): 7.1 min on 16 vCPUs (Intel Xeon)."]}}